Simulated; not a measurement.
{"material": "amorphous Al₂₈Si₂₇K₂₅B₂₀ oxide", "nominal_atomic_percent": {"Al": 11.74, "B": 8.39, "K": 10.48, "O": 58.07, "Si": 11.32}, "how_its_cells_were_made": "The learned potential PET-MAD-S 1.6 cooled 6 melts of about 99 atoms (starting temperature 4200 to 4400 K) at 120 K/ps, with its pressure corrected to DFT's, to 45% of their starting temperature, and then to 300 K in a few ps. VASP, in r²SCAN+rVV10 without spin, then relaxed each glass's atoms and volume at 0 K. Springs kept the hot anions from pairing. So fast a quench leaves more disorder than a real glass has, and the composition may really crystallise or unmix.", "cell": "Number 3 of 6. One cell's values scatter about the glass's.", "atoms_in_the_cell": {"Al": 11, "B": 8, "K": 11, "O": 58, "Si": 12}, "structure": {"method": "A learned potential's quench, last relaxed in r²SCAN+rVV10 by our DFT code.", "cubic_cell_side_angstrom": 11.491, "positions_angstrom": {"Al": [[6.67, 2.94, 1.72], [2.53, 8.55, 3.87], [6.48, 9.52, 1.55], [10.32, 3.88, 4.02], [6.56, 9.99, 10.13], [8.22, 7.48, 6.89], [0.56, 10.42, 10.17], [5.48, 3.45, 4.6], [4.26, 3.72, 9.18], [9.84, 0.84, 7.58], [3.63, 11.12, 2.06]], "B": [[4.53, 11.47, 6.62], [10.02, 6.67, 4.55], [0.11, 7.62, 3.0], [2.66, 10.58, 8.16], [9.21, 4.59, 1.27], [3.28, 8.97, 6.55], [5.11, 8.63, 3.03], [2.64, 5.2, 8.87]], "K": [[3.38, 3.3, 1.7], [7.17, 5.96, 3.62], [3.91, 7.77, 10.05], [1.45, 2.06, 9.02], [0.38, 7.92, 7.28], [0.61, 6.19, 11.05], [8.3, 4.54, 9.92], [9.28, 8.24, 0.52], [6.76, 1.55, 8.38], [2.01, 4.74, 5.73], [7.38, 11.11, 4.69]], "O": [[6.53, 2.22, 5.28], [11.25, 0.38, 10.64], [3.12, 0.83, 3.18], [2.76, 9.24, 7.82], [9.51, 0.71, 2.73], [8.65, 1.31, 6.39], [5.77, 10.96, 6.94], [9.61, 5.63, 0.59], [2.88, 4.03, 8.08], [5.7, 2.52, 0.31], [9.84, 10.62, 7.79], [11.43, 10.64, 1.97], [10.54, 2.79, 11.29], [10.25, 3.88, 2.18], [1.19, 7.45, 3.79], [10.88, 9.2, 9.77], [1.78, 6.17, 8.6], [5.98, 0.15, 10.4], [9.47, 1.64, 9.15], [10.32, 7.46, 3.41], [10.64, 5.47, 4.62], [0.32, 8.12, 1.7], [2.02, 1.4, 5.6], [4.21, 2.09, 9.83], [8.0, 3.98, 1.26], [8.78, 3.33, 4.52], [3.53, 5.14, 9.99], [1.15, 4.06, 0.87], [4.11, 7.93, 3.54], [2.43, 9.07, 5.52], [4.4, 0.45, 5.37], [11.33, 1.39, 6.88], [1.75, 10.98, 9.03], [4.6, 8.67, 6.42], [0.3, 1.76, 1.97], [7.86, 3.74, 6.98], [7.2, 8.84, 6.47], [5.75, 4.8, 5.72], [1.51, 9.71, 11.47], [8.28, 9.87, 9.83], [5.8, 3.82, 2.94], [0.02, 0.37, 4.31], [3.51, 11.48, 7.54], [9.11, 7.11, 5.43], [3.81, 2.95, 4.62], [9.3, 8.02, 8.13], [8.8, 0.88, 0.15], [2.35, 9.75, 2.47], [3.96, 0.46, 0.58], [4.98, 10.01, 2.51], [6.12, 9.0, 11.48], [0.13, 2.96, 4.69], [7.21, 6.2, 7.5], [6.37, 8.22, 2.76], [5.78, 4.12, 8.4], [7.09, 1.31, 2.22], [7.95, 10.39, 1.72], [5.77, 9.15, 8.8]], "Si": [[11.42, 3.14, 1.16], [9.52, 9.45, 8.87], [11.1, 0.53, 2.75], [8.01, 2.65, 5.75], [5.89, 9.33, 7.22], [0.42, 1.54, 5.4], [10.0, 1.37, 10.66], [6.57, 4.77, 7.12], [3.31, 1.43, 4.65], [8.31, 0.47, 1.65], [1.03, 9.57, 1.48], [4.97, 1.27, 11.05]]}}, "density": {"method": "The volume that VASP's r²SCAN+rVV10 gave after the learned potential's quench.", "known_error": "It was 4% from the measured density (root mean square) in 45 oxide glasses and dense films.", "g_per_cm3": 2.27}, "thermal_conductivity": {"method": "Calculated by the harmonic theory of Allen and Feldman, in r²SCAN+rVV10 without spin, by our plane-wave PAW DFT code. That relaxed the cell's atoms again at its volume, to 0.003 eV/Å, and found its force constants by perturbation theory, at 500 eV and Γ. They were interpolated to 4×4×4 wavevectors, with the long-ranged forces of the Born charges. A mode's diffusivity sums its couplings to the others by the heat flux, and we gave that sum's delta function a Gaussian's standard deviation of 1.4 meV, which is four spacings of the lower half of the modes. The modes have Bose–Einstein statistics, and the structure is frozen at every temperature. Anharmonicity, the long free paths of sound waves, any electrons' heat and a film's interfaces are left out.", "known_error": "It usually reads low, and it failed its check on films. For about 55 bulk oxide glasses at room temperature, it gave a median 0.8 of the measured value, and 0.65 to 1.1 for eight in ten. About a quarter of those were measured as diffusivities, which we multiplied by our own heat capacities. For 19 oxide and nitride films the median was 0.8 too, but that range was 0.5 to 1.6, and it predicted the changes between one laboratory's films no better than assuming none. In–Zn and In–Ga–Zn oxides read 0.45 to 0.75, and no oxide of Hf or Zr could be checked. Other temperatures are nearly unchecked, and the cold values can be much lower still, as Si₃N₄'s was at 100 K.", "at_300_k_w_per_m_k": 0.664, "along_x_y_and_z_at_300_k_w_per_m_k": [0.769, 0.537, 0.685], "by_temperature_w_per_m_k": {"100 K": 0.378, "150 K": 0.492, "200 K": 0.569, "250 K": 0.623, "300 K": 0.664, "400 K": 0.718, "500 K": 0.751, "600 K": 0.772}}, "dielectric_response": {"method": "Perturbation theory in r²SCAN+rVV10 by our DFT code, on a shifted 2×2×2 mesh, with the ions' part from the harmonic modes at Γ. One soft mode can dominate that part in a cell.", "known_error": "These weren't themselves checked against measurements. In 356 oxide cells both constants were a median 2% above those of a method in VASP, whose static constant erred by about 25% against measured oxides. That one was 1.6 to 1.8 times too high for five of nine films with much La or Zr, and only 0.4 to 0.6 of the four highest measured constants, those of Nb₂O₅, SrTa₂O₆, LaLuO₃ and a bismuth borate.", "electronic_dielectric_constant": 2.21, "static_dielectric_constant": 5.62, "mean_born_charges_e": {"Al": 2.58, "B": 1.99, "K": 1.17, "O": -1.6, "Si": 2.99}}, "run_times": ["r²SCAN+rVV10 relaxation, perturbation theory with a field and Allen–Feldman sums in our DFT code (100 atoms): 416 s on 16 vCPUs (AMD EPYC)."]}